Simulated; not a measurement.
{"formula": "BaRuGe", "space_group": "P4/nmm", "property": "Mössbauer parameters", "of": {"nucleus": "99Ru"}, "method": {"name": "r²SCAN+rVV10", "program": "dft", "known_error": "In our tests its isomer shifts missed 11 measured ones by 0.06 mm/s on average, of a range of 1.9."}, "notes": ["The parameters are for atoms at rest. Velocities are for the γ ray of 89.4 keV. The coupling is eQVzz, for the excited level's tabulated quadrupole moment Q of +231 mb (Stone, IAEA, INDC(NDS)-0833, 2021).", "The isomer shift is against Ru metal, from the density at the nucleus by a straight line that is fitted to the measured shifts of 11 sites. Four of those are complex ions, which we calculated in salts of our own choice. We haven't compared this nucleus's calculated couplings with measured ones."], "values": {"sites": {"Ru": {"isomer_shift_mm_per_s": -0.44, "quadrupole_coupling_mm_per_s": 0.58, "Vzz_1e21_V_per_m2": 7.47, "asymmetry": 0, "Vzz_axis": "along c"}}}, "structure": {"origin_choice": 2, "cell": {"a": 4.418, "c": 7.763}, "sites": [["Ba", "2c", 0.25, 0.25, 0.3092], ["Ru", "2a", 0.75, 0.25, 0], ["Ge", "2c", 0.25, 0.25, 0.8533]], "relaxed_in": "r²SCAN+rVV10", "starting_structure": "a calculated one from the Open Quantum Materials Database"}, "ground_state": {"method": "r²SCAN+rVV10", "program": "dft", "energy_above_hull_meV_per_atom": 12, "magnetic_order": "none"}, "notes_on_the_results": {"notes": ["By Löwdin's projections, Ru's d orbitals hold 7.51 electrons, and dxy + dx²−y² − (dxz + dyz)/2 − dz² is −0.32, with z along the axis of Vzz. These counts move charge from anions to cations, so they compare only between sites with like neighbours, and to about 0.03 electron. A positive imbalance makes Vzz more positive, but uneven p orbitals, which aren't counted, often outweigh it."]}, "run_times": {"this_property": ["r²SCAN+rVV10 single point with electric field gradients (6 atoms, 2,700 k-points): 14 s on 16 vCPUs (AMD EPYC).", "r²SCAN+rVV10 single point with electric field gradients (6 atoms, 1,210 k-points): 20 s on 4 vCPUs (AMD EPYC).", "r²SCAN+rVV10 single point (6 atoms, 576 k-points): 19 s on 4 vCPUs (AMD EPYC).", "Together these used 6.3 vCPU-minutes."]}}